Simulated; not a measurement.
{"formula": "RbGaThBr6", "space_group": "P-31c", "property": "refractive index and optical absorption", "method": {"name": "r²SCAN+rVV10 by independent particles, moved to HSE06's gap, without excitons, local fields, phonons or spin–orbit coupling", "program": "dft", "known_error": "In our tests on 54 crystals with direct gaps over 1.2 eV, it missed the refractive index measured below the gap by 3% on average, while Abbe numbers were about a quarter too high, and absorption near the edge was often only half the measured."}, "notes": ["The onsets rest on HSE06's gap, which is too narrow in such halides, and leave out excitons, which lower a real edge and so take back part of that error. In our tests on five, that gap lay from 1.5 eV under the measured edge of absorption to 0.3 above it.", "The remaining notes are on the crystal's structure and ground state.", "The gap of a halide in r²SCAN+rVV10 is typically 25 to 35% too narrow, by our tests.", "With spin–orbit coupling a gap in r²SCAN+rVV10 is usually too narrow, so it needn't be nearer the real one than the gap without."], "caution": "Some of these results are doubtful; see the notes after them.", "values": {"refractive_index_at_long_wavelengths": 1.82, "electronic_permittivity": 3.3, "refractive_index_at_589_nm": 1.86, "refractive_index_at_589_nm_by_polarisation": {"across c": 1.89, "along c": 1.82}, "birefringence_at_long_wavelengths": 0.054, "birefringence_at_589_nm": 0.065, "abbe_number": 24, "onset_of_direct_absorption_at_1_per_μm_eV": 4.5, "onset_above_band_gap_eV": 0.02, "onset_of_direct_absorption_at_10_per_μm_eV": 4.65, "direct_absorption_at_589_nm_per_μm": 0, "efficiency_of_an_ideal_solar_cell_0.5_μm_thick_by_direct_absorption_percent": 0.0}, "structure": {"cell": {"a": 7.804, "c": 13.497}, "sites": [["Rb", "2b", 0, 0, 0], ["Ga", "2c", "1/3", "2/3", 0.25], ["Th", "2d", "2/3", "1/3", 0.25], ["Br", "12i", 0.0221, 0.3809, 0.6297]], "relaxed_in": "r²SCAN+rVV10", "starting_structure": "a calculated one from the Alexandria database"}, "ground_state": {"method": "r²SCAN+rVV10", "program": "dft", "energy_above_hull_meV_per_atom": 86, "magnetic_order": "none"}, "notes_on_the_results": {"notes": ["Every transition is moved up by 0.99 eV, which makes the least direct gap 4.50 eV, as in HSE06. That is also its band gap, to within 0.02 eV.", "The transition across r²SCAN+rVV10's least direct gap, at M, is forbidden or nearly so: its Kane energy 2|p|²/m is under 0.01 eV. The first transition at that point whose mean Kane energy is 1 eV or more lies 0.64 eV higher.", "Some polarisation reaches 1 per μm at 4.50 eV, and at 4.60 eV all of them do, a spread of 0.11 eV. By axis, it is first reached at 4.50 eV across c and 4.58 eV along c. In between, the strongest absorption falls back to 0.36 per μm, at 4.57 eV.", "Up to 11 eV, the mean ε₂, smoothed by 0.1 eV, has peaks of 4.1 at 5.2 eV, 4.6 at 6.1 eV, 6.2 at 7.5 eV and 4.0 at 9.4 eV.", "Spin–orbit coupling, which is left out, narrows the least direct gap by 0.07 eV, and may move the onsets by as much."]}, "run_times": {"this_property": ["HSE06 single point with band energies (18 atoms, 12 k-points, bands at 2 k-points): 35 s on 16 vCPUs (Intel Xeon).", "r²SCAN+rVV10 single point with independent-particle optics (18 atoms, 24 k-points, 219 bands, k·p interpolation between the k-points): 1.8 min on 4 vCPUs (Intel Xeon).", "r²SCAN+rVV10 single point with independent-particle optics (18 atoms, 24 k-points, 1 k-point for the optics, 78 empty bands): 61 s on 4 vCPUs (Intel Xeon).", "Together these used 21 vCPU-minutes."]}}